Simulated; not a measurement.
{"property": "formation energy and charge levels of a defect in a 2D semiconductor or insulator", "host": "monolayer WTe₂ (2H)", "formula": "WTe2", "defect": "an interstitial of H inside the layer", "symbol": "H_i", "series": ["Interstitials in monolayer WTe₂, with what is put in changing", "Monolayers with H as an interstitial, with the host changing"], "method": "Plane-wave PAW DFT in our DFT code, on a free-standing monolayer that repeats only in its plane, with no symmetry and no vibrations. r²SCAN+rVV10 made 99 rough relaxations in a cell of 36 sites at one k-point, from different sites, remade bonds, random moves and net spins, and from the lowest neutral shapes among 120 relaxations in a learned potential. The search had no starts from the learned potential PET-MAD. In 3,051 other cases its starts gave a neutral form over 0.1 eV (4% of a typical gap) below the other first starts' in 1.0%, and such a form of another defect in 2.4%. That test covered only neutral states. r²SCAN+rVV10 relaxed the lowest few at each charge in the main cell of 108 sites at Γ, and HSE06, which has no dispersion here, relaxed the lowest few of those, and each charge's shape at the next. r²SCAN+rVV10 also tried HSE06's lowest. rev-vdW-DF2 relaxed only r²SCAN+rVV10's lowest, or failing that HSE06's. Each of these three functionals has its own lattice, which is held. Forces were brought under 0.025 eV/Å. The charges from −2 to +2 were tried. The screened hybrid is a single point on HSE06's structure. It is r²SCAN with a share of exact exchange that follows the sheet's calculated screening, from 5% at short range to 100% at long range. Spin–orbit coupling is only in the values that name it, which are single points with any moment along the normal. Each listed charge's lowest state in the main cell was tested by our DFT code's search for lower electronic states. A charged cell is corrected to a lone defect by our own form of the dielectric-slab correction (after Komsa and others, Phys. Rev. X 4, 031044), with r²SCAN+rVV10's static polarisabilities and the far atoms' potentials.", "lab_check_and_known_error": "This kind missed its lab check for levels, sites and ionisation energies, and passed it for the type of doping. The levels were measured by tunnelling in Mo and W dichalcogenides on substrates, while these sheets are free, and are themselves uncertain by 0.1 to 0.35 eV. With spin–orbit shifts added, HSE06's one-electron levels missed 21 measured depths by 0.30 eV on average (14% of the gap, against a mark of 10%), mostly by being shallower, and ordered 87% of clearly different pairs rightly. Its charge transition levels missed 12 by 0.29 eV (15%), the screened hybrid's by 0.27 (14%), and both ordered only 55% rightly. HSE06 had the measured type of doping in 24 of 26 cases, and the site, shape or spin in 10 of 14, some of them measured on thicker crystals, and two hosts' ionisation energies missed by 3% on average. Before doubtful measurements were set aside those were 25 of 29, 10 of 15 and, for three hosts, 6%. No formation energy was checked against a measurement. In r²SCAN+rVV10, and mostly in Mo and W dichalcogenides, a cell about twice as large moved formation energies and levels by 0.02 eV on average (under 1% of the mean energy or gap), though a shallow carrier's can move by 0.2. In that functional VASP repeated 49 formation energies to 0.02 eV on average (0.7% of their mean size), and 99 levels to under 0.01 eV (0.3% of the gap). In 59 cases from across this kind, a search with three times the starts found an HSE06 state that was over 0.1 eV lower (4% of a typical gap) at 10 of 195 charges, by up to 0.85 eV, though at none in a Mo or W dichalcogenide.", "definitions": "A defect counts as named while its guests stay near their sites and no other atom leaves its own by most of a bond. Other defects of the same atoms, such as swaps, weren't searched in full. Charge transition levels are thermodynamic, between the lowest shapes and spins found at each charge, and include the weakly screened energy of charging a sheet in vacuum. Of the band gaps, only the screened hybrid's and G₀W₀'s have that energy too, so a level just beyond another method's edge (a negative depth) can be inside a free sheet's gap. The screened hybrid's depths can be a few tenths of an eV too large, as its gap is mostly wider than G₀W₀'s and lacks spin–orbit coupling. A substrate or a dielectric would narrow the gap, and make donors and acceptors shallower. A carrier spreads over the cell if its mean weight on the outer half of the atoms is over 60% of that on all. A charge that is only such a carrier isn't counted, and a method that doesn't hold a charge has no value for its levels. A defect that is positive at mid-gap acts as a donor, and one that is negative as an acceptor, while a neutral one may still be a deep trap. There two charges are given where a level lies within 0.1 eV, and a neutral defect's spread carrier counts as given up. The screening length is 2π times the in-plane polarisability. One-electron levels are Kohn–Sham eigenvalues above that method's valence band, aligned by the far atoms with no charge correction. They're among the ten bands on either side of the last filled one, less those that spread over the cell. Without spin or spin–orbit coupling each holds two electrons. HSE06's solid reservoirs have r²SCAN+rVV10's cells, which are scaled to its own minimum unless they hold layers, chains or molecules. In a limit that is rich in one of the host's elements, the monolayer sets the other's, and no further compound is considered. A method in which the monolayer is unstable against its elements has no such limits. Heights count from the bent sheet, and nearest atoms are in Å from the defect's middle, with z along the normal. Moments are Hirshfeld's. A small v is a vacancy.", "notes": ["This semiconducting 2H form of WTe₂ is metastable. In r²SCAN+rVV10 the 1T′ monolayer is 0.12 eV lower for each formula unit.", "H_i(-1) is counted, in r²SCAN+rVV10 and the runs that start from it, with another shape. There: One H lies in the sheet's middle plane, bridging two atoms, with 2 W at 1.86 Å. Of the host's atoms, these have drawn together: W–W from 3.54 to 2.93 Å, W–W from 3.54 to 2.95 Å and W–W from 3.54 to 3.15 Å.", "H_i(-1) has another spin within 0.05 eV in HSE06, so its spin is undecided.", "H_i(-1) has opposed moments in HSE06, which favours them, so it may be a broken-symmetry stand-in for the true spin state. Its largest moment is 0.6 μB there, and 0.0 in r²SCAN+rVV10.", "At the charge +2, r²SCAN+rVV10 didn't hold a further hole at the defect.", "In r²SCAN+rVV10 the level to the charge -2 lies well inside the conduction band, and isn't listed.", "In HSE06 the charge -1 is stable over less than 0.15 eV, which is within the method's error."], "host_values": {"lattice_constants_Å": {"HSE06": [3.52], "r²SCAN+rVV10": [3.538], "rev-vdW-DF2": [3.541]}, "bonds_in_HSE06_Å": {"W–Te": [2.71]}, "band_gap_eV": {"HSE06": 1.53, "screened hybrid": 1.9, "r²SCAN+rVV10": 1.18, "rev-vdW-DF2": 1.1, "r²SCAN+rVV10 with spin–orbit coupling": 0.86, "G₀W₀ from r²SCAN, on HSE06's structure": 1.71}, "valence_band_from_the_vacuum_eV": {"HSE06": -5.0, "screened hybrid": -5.2, "r²SCAN+rVV10": -4.88, "rev-vdW-DF2": -4.9, "r²SCAN+rVV10 with spin–orbit coupling": -4.59}, "static_screening_length_in_r²SCAN+rVV10_Å": 61.4, "carriers_trapped_by_the_perfect_sheet": {"about": "In the same cells and methods, the sheet with no defect was searched for a pair of holes or of electrons that traps itself, from joined atoms and broken bonds, and in HSE06 for a single carrier, from a few distortions. A positive depth means that they are lower trapped than in the band, and a negative one that the state is metastable. No barrier to trapping was calculated, and none of this was checked against a measurement.", "states": [{"carriers": "an electron", "structure_in_HSE06": "No bond is made or broken. The largest moment is 0.49 μB, on W.", "transition": "(0/-1)", "below_the_conduction_band_eV": {"HSE06": -0.28, "screened hybrid": -0.08}}]}, "formation_energy_eV_per_formula_unit": {"HSE06": -0.39, "r²SCAN+rVV10": 0.01, "rev-vdW-DF2": 0.06}}, "formation_energy_when_neutral_eV": {"from H₂ gas": {"HSE06": 0.7, "r²SCAN+rVV10": 0.7, "rev-vdW-DF2": 0.75}}, "energy_released_as_the_free_neutral_atom_joins_the_sheet_eV": {"HSE06": 1.56, "r²SCAN+rVV10": 1.64, "rev-vdW-DF2": 1.68}, "charge_with_the_Fermi_level_at_mid_gap": {"HSE06": "+1 or 0", "screened hybrid": "+1 or 0", "r²SCAN+rVV10": "+1 or 0", "rev-vdW-DF2": "+1"}, "charges_stable_within_the_gap": {"HSE06": [1, 0, -1], "screened hybrid": [1, 0, -1]}, "charge_transition_levels": [{"transition": "(+1/0)", "from_the_vacuum_eV": {"HSE06": -4.2, "screened hybrid": -4.16, "r²SCAN+rVV10": -4.21, "rev-vdW-DF2": -4.19, "r²SCAN+rVV10 with spin–orbit coupling": -4.21}, "above_the_valence_band_eV": {"HSE06": 0.8, "screened hybrid": 1.04, "r²SCAN+rVV10": 0.67, "rev-vdW-DF2": 0.71, "r²SCAN+rVV10 with spin–orbit coupling": 0.38}, "below_the_conduction_band_eV": {"HSE06": 0.73, "screened hybrid": 0.86, "r²SCAN+rVV10": 0.5, "rev-vdW-DF2": 0.39, "r²SCAN+rVV10 with spin–orbit coupling": 0.48}}, {"transition": "(0/-1)", "caution": "Some of these results are doubtful; see the notes after them.", "from_the_vacuum_eV": {"HSE06": -3.49, "screened hybrid": -3.49, "r²SCAN+rVV10": -3.53, "rev-vdW-DF2": -3.73, "r²SCAN+rVV10 with spin–orbit coupling": -3.54}, "above_the_valence_band_eV": {"HSE06": 1.5, "screened hybrid": 1.71, "r²SCAN+rVV10": 1.35, "rev-vdW-DF2": 1.17, "r²SCAN+rVV10 with spin–orbit coupling": 1.05}, "below_the_conduction_band_eV": {"HSE06": 0.02, "screened hybrid": 0.19, "r²SCAN+rVV10": -0.18, "rev-vdW-DF2": -0.07, "r²SCAN+rVV10 with spin–orbit coupling": -0.19}, "notes_on_the_results": {"caution": ["At the charge -1, r²SCAN+rVV10 has another shape or spin than HSE06, and rev-vdW-DF2 starts from that."]}}], "agreement_of_the_methods": "HSE06, r²SCAN+rVV10 and rev-vdW-DF2 agree on the sign of the formation energy from the elements, and span 0.05 eV, or 7% of the largest. HSE06, screened hybrid, r²SCAN+rVV10 and rev-vdW-DF2 agree on its charge at mid-gap, though a level lies close to there. From the vacuum, the 4 functionals' (+1/0) levels span 0.05 eV, or 3% of HSE06's gap. From the vacuum, the 4 functionals' (0/-1) levels span 0.24 eV, or 16% of HSE06's gap.", "states": [{"charge": 1, "method": "HSE06", "net_spin_μB": 0, "structure": "One H lies in the sheet's middle plane, in a hollow, with 3 W at 2.01 Å.", "Bader_charges_e": ["H -0.40"], "one_electron_levels_in_the_gap_eV": {"HSE06": [], "r²SCAN+rVV10 with spin–orbit coupling": []}, "charge_correction_eV": 0.66, "nearest_atoms": ["H 0.00 0.00 0.00", "W 1.74 -1.00 0.00", "W 0.00 2.01 0.00", "W -1.74 -1.01 0.00", "Te 1.79 1.03 1.83", "Te 0.00 -2.06 1.82", "Te -1.79 1.03 1.83", "Te -1.79 1.03 -1.82", "Te 1.78 1.03 -1.82", "Te 0.00 -2.06 -1.82", "W 3.52 2.03 0.00", "W -3.53 2.03 0.00", "W 0.00 -4.07 0.00"]}, {"charge": 0, "method": "HSE06", "net_spin_μB": 1, "structure": "One H lies in the sheet's middle plane, bridging two atoms, with 2 W at 1.88 Å.", "largest_moments_μB": ["W 0.77", "W 0.08", "W 0.08"], "Bader_charges_e": ["H -0.35"], "one_electron_levels_in_the_gap_eV": {"HSE06": ["0.34: up, filled, 67% on W, 28% on Te, 5% on H"], "r²SCAN+rVV10 with spin–orbit coupling": ["0.24: filled"]}, "nearest_atoms": ["H 0.00 0.00 0.00", "W 1.68 -0.82 0.00", "W -1.69 -0.82 0.00", "Te 0.00 -1.83 -1.88", "Te 0.00 -1.83 1.88", "W 0.00 2.67 0.00", "Te 1.70 1.34 -1.72", "Te 1.70 1.34 1.73", "Te -1.71 1.34 -1.73", "Te -1.71 1.34 1.73", "W 0.00 -3.77 0.00"]}, {"charge": -1, "method": "HSE06", "net_spin_μB": 0, "structure": "One H lies in the sheet's middle plane, leaning from its nearest atom, with 1 W at 1.66 Å.", "largest_moments_μB": ["W 0.64", "W -0.64", "W -0.05", "W 0.05"], "Bader_charges_e": ["H -0.26"], "one_electron_levels_in_the_gap_eV": {"HSE06": ["0.50: up, filled, 65% on W, 29% on Te, 6% on H", "0.50: down, filled, 65% on W, 29% on Te, 6% on H"], "r²SCAN+rVV10 with spin–orbit coupling": ["0.46 (×2): filled"]}, "charge_correction_eV": 0.67, "nearest_atoms": ["H 0.00 0.00 0.00", "W 1.44 -0.83 0.00", "Te 1.24 1.32 1.73", "Te -0.52 -1.74 1.73", "Te -0.52 -1.74 -1.73", "Te 1.24 1.32 -1.73", "W -0.53 2.56 0.00", "W -2.49 -0.82 0.00", "Te -2.24 1.30 1.74", "Te -2.24 1.29 -1.74", "W 3.06 2.35 0.00", "W -0.51 -3.82 0.00", "Te 3.08 -1.78 1.89", "Te 3.08 -1.78 -1.89"], "next_states_found": [{"higher_by_eV": {"HSE06": 0.02}, "net_spin_μB": 2, "structure": "One H lies in the sheet's middle plane, leaning from its nearest atom, with 1 W at 1.69 Å."}, {"higher_by_eV": {"HSE06": 0.11}, "net_spin_μB": 0, "structure": "One H lies in the sheet's middle plane, bridging two atoms, with 2 W at 1.87 Å. Of the host's atoms, these have drawn together: W–W from 3.52 to 2.96 Å and W–W from 3.52 to 2.98 Å."}]}], "lowest_neutral_shapes_of_the_search": [{"method": "r²SCAN+rVV10, roughly, in the small cell", "above_the_lowest_eV": 0.0, "net_spin_μB": 1, "structure": "One H lies in the sheet's middle plane, bridging two atoms, with 2 W at 1.85 and 1.89 Å."}, {"method": "r²SCAN+rVV10, roughly, in the small cell", "above_the_lowest_eV": 0.21, "net_spin_μB": 1, "structure": "One H lies in the sheet's middle plane, leaning from its nearest atom, with 1 W at 1.75 Å."}, {"method": "r²SCAN+rVV10, roughly, in the small cell", "above_the_lowest_eV": 0.22, "net_spin_μB": 1, "structure": "One H lies in the sheet's middle plane, in a hollow, with 3 W at 1.97 and 2.00 (×2) Å."}, {"method": "r²SCAN+rVV10, roughly, in the small cell", "above_the_lowest_eV": 0.51, "net_spin_μB": 1, "structure": "One H lies in the sheet's middle plane, in a hollow, with 3 W at 1.87, 1.89 and 2.14 Å. Of the host's atoms, these have drawn together: W–W from 3.54 to 2.93 Å, W–W from 3.54 to 2.94 Å, W–W from 3.54 to 2.95 Å (×2), W–W from 3.54 to 2.96 Å (×2) and W–W from 3.54 to 2.97 Å, among others."}], "run_times": ["r²SCAN+rVV10 single point in our DFT code (36 atoms): 15 s on 4 vCPUs (AMD EPYC).", "r²SCAN+rVV10 rough relaxations of the search, up to eight in turn, in our DFT code, 19 runs (37 atoms): 71 to 3,643 s each on 4 vCPUs (AMD EPYC 9755).", "relaxations with a learned potential, and not DFT (37 atoms): 9 s on one shared H100.", "r²SCAN+rVV10 single point in our DFT code, 5 runs (108 to 109 atoms): 69 to 334 s each on 16 vCPUs (AMD EPYC, AMD EPYC 9755).", "r²SCAN+rVV10 relaxation in our DFT code, 15 runs (109 atoms): 143 to 1,414 s each on 16 vCPUs (AMD EPYC 9755, Intel Xeon 6975P-C, Intel Xeon Platinum 8488C).", "HSE06 single point in our DFT code (108 atoms): 20 s on one H200.", "HSE06 relaxation in our DFT code, 12 runs (109 atoms): 18 to 43 s each on one H100.", "HSE06 search for a lower electronic state in our DFT code, 4 runs (109 atoms): 72 to 131 s each on one H100.", "r²SCAN+rVV10 search for a lower electronic state in our DFT code, 4 runs (109 atoms): 807 to 1,730 s each on 16 vCPUs (AMD EPYC 9755).", "screened hybrid single point in our DFT code (108 atoms): 39 s on one H200.", "screened hybrid single point with a search for a lower electronic state in our DFT code, 3 runs (109 atoms): 64 to 186 s each on one H100.", "rev-vdW-DF2 single point in our DFT code (108 atoms): 44 s on 16 vCPUs (AMD EPYC).", "rev-vdW-DF2 relaxation with a search for a lower electronic state in our DFT code, 3 runs (109 atoms): 196 to 663 s each on 16 vCPUs (AMD EPYC 9755).", "r²SCAN+rVV10 spin–orbit single point in our DFT code (108 atoms): 17 s on one H200.", "r²SCAN+rVV10 spin–orbit single point with a search for a lower electronic state in our DFT code, 3 runs (109 atoms): 29 to 70 s each on one H100."]}